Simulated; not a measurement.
{"formula": "K4Si23", "space_group": "Pm-3n", "property": "relaxed structure and ground state", "method": {"name": "B3LYP", "program": "dft", "in_general": "The crystal is relaxed with density functional theory in a plane-wave PAW code, using B3LYP, a hybrid functional that was fitted to molecules, with a fifth of exact exchange, with spin. DFT starts from a learned potential's guess (PET-MAD or PET-OMat) where that lies near the starting structure, and from the starting structure too where the guess goes far. A few collinear magnetic orders are tried wherever a moment survives, and the relaxation keeps the starting symmetry unless such an order lowers it. All this is at 0 K, for perfectly ordered crystals, without zero-point energy, spin–orbit coupling, a Hubbard U or long-range dispersion forces. Here r²SCAN relaxes each crystal first and searches its magnetic orders. B3LYP then relaxes it again on a coarser k-mesh, and its energy is corrected to the usual mesh by the change that r²SCAN shows between the two. In HSE06, where we tested it, that leaves an error of about 2 meV per atom in an insulator, and up to 20 in a metal. Where both functionals give a crystal no moments and a gap of over 0.15 eV, and r²SCAN shows that the coarser mesh displaces its structure, that is corrected in the same way."}, "notes": ["B3LYP began from r²SCAN's result, and ran on a coarser k-mesh. Its energy is corrected to the usual mesh by the change that r²SCAN shows between the two, which in a metal leaves it uncertain by 5 to 20 meV per atom."], "structure": {"cell": {"a": 10.389}, "sites": [["K", "2a", 0, 0, 0], ["K", "6c", 0.25, 0, 0.5], ["Si", "6d", 0.25, 0.5, 0], ["Si", "16i", 0.185, 0.185, 0.185], ["Si", "24k", 0, 0.1187, 0.3059]], "relaxed_in": "B3LYP", "starting_structure": "a calculated one from the Materials Project", "before_relaxation": {"space_group": "Pm-3n", "cell": {"a": 10.285}, "sites": [["K", "2a", 0, 0, 0], ["K", "6c", 0.25, 0, 0.5], ["Si", "6d", 0.25, 0.5, 0], ["Si", "16i", 0.185, 0.185, 0.185], ["Si", "24k", 0, 0.1184, 0.3066]]}}, "values": {"volume_Å3_per_atom": 20.77, "density_g_per_cm3": 2.38, "formation_energy_eV_per_atom": 0.07, "band_gap_eV": 0.0, "magnetic_order": "none"}, "notes_on_the_results": {"notes": ["Relaxed K₄Si₂₃: space group Pm-3n, 54 atoms in the primitive cell, 20.77 Å³ per atom, 2.38 g/cm³", "Neighbours: K1 has 20 Si (8 at 3.33 and 12 at 3.41 Å). K2 has 24 Si at 3.51 to 4.00 Å. Si1 has 4 Si at 2.43 Å and 4 K at 3.67 Å. Si2 has 4 Si (1 at 2.34 and 3 at 2.40 Å) and 4 K (1 at 3.33 and 3 at 3.86 Å) [12 more Si at 3.84 to 3.90 Å]. Si3 has 4 Si (2 at 2.40, 1 at 2.43 and 1 at 2.47 Å) and 4 K (1 at 3.41, 2 at 3.51 and 1 at 4.00 Å) [10 more Si at 3.86 to 3.95 Å].", "Formation energy: 0.070 eV per atom, from bcc K (space group Im-3m) and Si (space group Fd-3m).", "Magnetism: no moments.", "r²SCAN had relaxed the crystal to 20.20 Å³ per atom.", "Band gap (B3LYP): none, so it is a metal."]}, "run_times": {"this_calculation": ["The learned potential PET-MAD, first guess at the structure, which DFT may not use (54 atoms): 16 s on 4 vCPUs (Intel Xeon).", "r²SCAN single point, 4 runs (54 atoms): from 13 s to 19 s (both of those: 5×5×5 k-mesh) on 16 vCPUs, summing to 59 s.", "r²SCAN relaxation (54 atoms, 54 k-points, 4 steps): 15 s on 16 vCPUs (AMD EPYC).", "B3LYP relaxation (54 atoms, 3×3×3 k-mesh, 4 steps): 8.8 min on 32 vCPUs (AMD EPYC).", "Together these used 5.0 vCPU-hours."]}}